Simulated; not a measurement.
{"formula": "MnPd5In4", "space_group": "P4/mmm", "property": "Bader charges", "method": {"name": "r²SCAN, with Bader's analysis of the density", "program": "our DFT code", "known_error": "In our tests on over 100 crystals, our DFT code's and VASP's mean charges of an element differed by 0.01 e in the median, and by about 0.3 e at most, in perchlorates, where our DFT code's match a calculation with all the electrons."}, "notes": ["Sites are numbered by element in the order of the structure's list, and are given only where an element's atoms differ by 0.05 e or more.", "A Bader charge is not an oxidation state: in a salt it's usually smaller, and in an alloy it also counts how the atoms share the space.", "Our own script averages the atoms' charges, and gives any maximum of the density on a bond between two like atoms of a non-metal or metalloid to those atoms.", "Electrons between the atoms, as in an electride, count as an atom's unless the density has a maximum there.", "The remaining notes are on the crystal's structure and ground state.", "r²SCAN can give a metal moments that are too large, or that the real one lacks, and can choose the wrong order."], "values": {"mean_charges_e": {"Mn": 0.86, "Pd": -0.66, "In": 0.61}, "charges_of_unlike_sites_e": {"Pd1": -0.62, "Pd2": -0.73, "Pd3": -0.62}, "mean_basin_volumes_Å3": {"Mn": 11.7, "Pd": 18.6, "In": 16.2}}, "structure": {"cell": {"a": 3.249, "c": 16.066}, "sites": [["Mn", "1a", 0, 0, 0], ["Pd", "1d", 0.5, 0.5, 0.5], ["Pd", "2h", 0.5, 0.5, 0.0922], ["Pd", "2h", 0.5, 0.5, 0.2946], ["In", "2g", 0, 0, 0.1919], ["In", "2g", 0, 0, 0.3972]], "relaxed_in": "r²SCAN", "starting_structure": "a calculated one from the Alexandria database"}, "ground_state": {"method": "r²SCAN", "program": "our DFT code", "energy_above_hull_meV_per_atom": 18, "magnetic_order": "ferromagnetic"}, "run_times": {"this_property": ["Our DFT code, r²SCAN single point with Bader charges (10 atoms, 648 k-points, spin-polarised): 37 s on 16 vCPUs (AMD EPYC)."]}}